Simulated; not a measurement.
{"formula": "FeCu2Zn", "space_group": "P4mm", "property": "Bader charges", "method": {"name": "r²SCAN, with Bader's analysis of the density", "program": "our DFT code", "known_error": "In our tests on over 100 crystals, our DFT code's and VASP's mean charges of an element differed by 0.01 e in the median, and by about 0.3 e at most, in perchlorates, where our DFT code's match a calculation with all the electrons."}, "notes": ["Sites are numbered by element in the order of the structure's list, and are given only where an element's atoms differ by 0.05 e or more.", "A Bader charge is not an oxidation state: in a salt it's usually smaller, and in an alloy it also counts how the atoms share the space.", "Our own script averages the atoms' charges, and gives any maximum of the density on a bond between two like atoms of a non-metal or metalloid to those atoms.", "Electrons between the atoms, as in an electride, count as an atom's unless the density has a maximum there.", "The remaining notes are on the crystal's structure and ground state.", "r²SCAN puts the magnetic metals Cr, Fe and Co too low in energy beside many of their compounds, so one that has been made can seem unstable, most of all where that element is among its competing phases.", "r²SCAN can give a metal moments that are too large, or that the real one lacks, and can choose the wrong order."], "structure": {"cell": {"a": 2.565, "c": 7.326}, "sites": [["Fe", "1a", 0, 0, 0], ["Cu", "1a", 0, 0, 0.4893], ["Cu", "1b", 0.5, 0.5, 0.2481], ["Zn", "1b", 0.5, 0.5, 0.7411]], "relaxed_in": "r²SCAN", "starting_structure": "a calculated one from the Alexandria database"}, "values": {"mean_charges_e": {"Fe": 0.19, "Cu": -0.11, "Zn": 0.02}, "charges_of_unlike_sites_e": {"Cu1": -0.07, "Cu2": -0.14}, "mean_basin_volumes_Å3": {"Fe": 11.9, "Cu": 12.0, "Zn": 12.3}}, "ground_state": {"method": "r²SCAN", "program": "our DFT code", "energy_above_hull_meV_per_atom": 80, "magnetic_order": "ferromagnetic"}, "run_times": {"this_property": ["Our DFT code, r²SCAN single point with Bader charges (4 atoms, 4,332 k-points, spin-polarised): 3.5 min on 4 vCPUs (Intel Xeon)."]}}